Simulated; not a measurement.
{"fragment": "Ir(C2H4)2Cp", "formula": "IrC9H13", "abbreviations": {"Cp": "cyclopentadienyl, C5H5"}, "face": "Ir(100)", "about": "Part of a network of reactions for the thermal atomic layer deposition of Ir on itself. The slab was cut from the crystal at rev-vdW-DF2's lattice (a = 3.859 Å), and is 7.7 Å thick, with its lowest 60% of atoms held. In rev-vdW-DF2 its surface energy is 22% above that of the lowest face that was tried, (111). In rev-vdW-DF2's tests of this slab with Cl, CO and an adatom, a finer k-mesh than the energies' moved an energy of adsorption by up to 0.009 eV (0.5%), a wider cell (where the site was the same) by 0.02 eV (0.9%), and more held layers by 0.06 eV (3.3%), where the percentages are of those energies' mean size. This face is as it was cut. A real clean Ir(100) takes on a denser, nearly hexagonal top layer, which many adsorbates undo, and which wasn't calculated.", "method": "Plane-wave PAW DFT. rev-vdW-DF2 made the structures and vibrations, from starts that learned potentials proposed, and r²SCAN+rVV10, optB88-vdW and RPBE are single points on those structures. optB88-vdW is close kin to rev-vdW-DF2, so their agreement shows little, and RPBE has no dispersion, so it binds large fragments too weakly. A star marks what is adsorbed. Each fragment is alone in its cell on a clean face, where a film that grows is crowded and rough. Energies are electronic, with no zero-point energy unless they say so. The slab is Ir125, with its lowest 75 atoms held, in a cell of 1.86 nm² by 27.5 Å, with a dipole correction. Its k-mesh is 2×2 shifted for structures and 3×3 shifted for energies, which are extrapolated from a Gaussian smearing of 0.2 eV. Each energy had a search for lower electronic states. rev-vdW-DF2's also tested for a magnet, and the other methods have spin only where it found one. Free molecules and solids were relaxed in rev-vdW-DF2 too, in cells and meshes of their own, and each method has one cutoff for them and the slab. Atoms count as bonded within 1.22 times the sum of their covalent radii plus 0.1 Å, and hollows of different stacking aren't told apart. Wavenumbers are with the slab held still, so by the reduced mass the stretch of a bond to one of its atoms is too low, by up to about half where that atom is much the lighter.", "search": "The learned potential PET-MAD relaxed 112 starts, which were made by bringing the free molecule down onto the face, so a form that lies behind a barrier isn't among them. It then tried 96 changes to the lowest. Another learned potential relaxed 144 more starts. DFT relaxed 4 of the proposed structures. Its metal stayed off the slab. ", "known_errors": ["Against 9 binding energies of H, O and small molecules on Ru, Rh and Ir, derived from measurements, the mean absolute error was 0.33 eV (29% of the mean size) in rev-vdW-DF2, 0.49 (43%) in r²SCAN+rVV10, 0.33 (29%) in optB88-vdW and 0.29 (25%) in RPBE. In rev-vdW-DF2, all of them were too strong. RPBE's error is mostly that of NH₃ and two alkanes, which it binds too weakly or not at all. In rev-vdW-DF2, 7 differences between them of over 0.2 eV (0.61 on average) were 25% off, and 100% had the right sign. So rev-vdW-DF2 missed our pass mark (0.2 eV and 25%, with differences under 50% off and 85% right in sign). Trends between faces are barely tested. No measured case had a halogen, a precursor or a large ligand, or was on Mo or a compound.", "In all 26 whole reactions that were checked against tabulated enthalpies (of metal halides, carbonyls and RuO₄), all four methods put the way from the gaseous precursor to the film too far uphill, by a mean 1.6 to 1.9 eV a molecule (47% to 57% of the mean size). Their spread doesn't show this error, and how it's shared among the steps is unknown.", "A random 75 early fragments were searched again, about three times as hard and from another seed. In rev-vdW-DF2 that found a state over 0.1 eV lower (3% of a mean formation energy) in 6 of them, by at most 0.8 eV. The larger ones among them had had about 50 to 65 starts on PET-MAD, where later ones have 112."], "adsorption_energy_eV": {"reaction": "Ir(C2H4)2Cp(g) → Ir(C2H4)2(Cp)*", "rev-vdW-DF2": -1.6, "r²SCAN+rVV10": -2.0, "optB88-vdW": -1.54, "RPBE": 0.09, "range": "2.09 eV, 160% of their mean size (0.46 eV without RPBE)", "signs": "differ, but only by RPBE's"}, "formation_energy_eV": {"reaction": "Ir(solid) + 9 CH4(g) → Ir(C2H4)2(Cp)* + 11.5 H2(g)", "rev-vdW-DF2": 9.19, "r²SCAN+rVV10": 9.94, "optB88-vdW": 9.21, "RPBE": 11.77, "range": "2.58 eV, 26% of their mean size (0.75 eV without RPBE)", "signs": "agree"}, "desorption": {"about": "Whole, by detailed balance with an ideal gas, assuming that every collision sticks with no barrier, on 15 sites a nm². It may react sooner. The adsorbate's atoms vibrate harmonically on a rigid slab, with imaginary modes and those under 50 cm⁻¹ raised to that, which understates the entropy of what is loosely bound.", "°C": [200, 300, 400], "rev-vdW-DF2_zero_point_change_on_adsorbing_eV": -0.08, "free_energy_of_adsorption_at_10_Pa_eV": {"rev-vdW-DF2": [-0.29, -0.02, 0.25], "r²SCAN+rVV10": [-0.69, -0.42, -0.14], "optB88-vdW": [-0.23, 0.05, 0.32]}, "log10_rate_constant_per_s": {"rev-vdW-DF2": [0.5, 3.5, 5.5], "r²SCAN+rVV10": [-3.7, 0.0, 2.5], "optB88-vdW": [1.2, 4.0, 6.0], "range": [4.9, 4.0, 3.5]}, "unbound_at_this_structure_or_too_weakly_bound_for_a_rate_in": ["RPBE"]}, "in_rev-vdW-DF2": {"bonded": "C to 1 Ir (×5)", "bonds_to_the_slab_Å": {"C14–Ir(s)": [2.17], "C16–Ir(s)": [2.17], "C18–Ir(s)": [2.23], "C20–Ir(s)": [2.39], "C22–Ir(s)": [2.46]}, "own_bonds_Å": {"Ir1–C2": 2.1, "Ir1–C5": 2.1, "C2–C5": 1.43, "Ir1–C8": 2.11, "Ir1–C11": 2.11, "C8–C11": 1.43, "C14–C16": 1.51, "Ir1–C18": 2.39, "C16–C18": 1.51, "Ir1–C20": 2.27, "C18–C20": 1.48, "Ir1–C22": 2.24, "C14–C22": 1.49, "C20–C22": 1.47}, "bader_charge_e": 0.14, "bader_charges_e": {"Ir1": 0.57, "C2": -0.08, "C5": -0.07, "C8": -0.07, "C11": -0.1, "C14": -0.13, "C16": -0.14, "C18": -0.2, "C20": -0.16, "C22": -0.19}, "work_function_eV": {"clean": 5.81, "with_it": 4.55}, "d_band_centre_of_the_bonded_atoms_when_clean_eV": -2.03, "largest_move_of_a_slab_atom_Å": 0.1, "wavenumbers_cm-1": "29 35 48 72 82 88 98 100 143 174 213 243 294 335 380 431 453 474 519 526 556 700 731 746 755 774 794 803 810 814 853 861 878 893 898 911 920 962 971 991 994 999 1015 1167 1175 1177 1180 1183 1198 1226 1277 1287 1423 1431 1471 1482 2999 3001 3002 3006 3009 3022 3040 3068 3069 3089 3092 3103 3111", "poses_and_their_eV_above_it_on_the_structures_mesh": [["C to 1 Ir (×5)", 0.0], ["C to 1 Ir (×4)", 0.0]], "structure_Å": "Ir1 0.00 0.00 4.18; C2 0.49 -1.47 5.59; H3 0.80 -1.08 6.57; H4 1.18 -2.21 5.17; C5 -0.91 -1.54 5.28; H6 -1.65 -1.19 6.01; H7 -1.28 -2.32 4.62; C8 -0.70 1.36 5.64; H9 -1.15 0.87 6.51; H10 -1.34 2.12 5.19; C11 0.72 1.45 5.54; H12 1.17 2.28 4.99; H13 1.35 1.06 6.35; C14 1.29 -0.59 2.08; H15 2.15 -1.00 2.62; C16 1.09 0.91 2.05; H17 1.76 1.54 2.64; C18 -0.41 1.15 2.13; H19 -0.83 2.06 2.57; C20 -1.09 -0.16 2.20; H21 -2.15 -0.29 2.41; C22 -0.06 -1.20 2.29; H23 -0.23 -2.26 2.46; Ir(s) 1.66 -1.23 0.04; Ir(s) 1.63 1.49 0.03; Ir(s) -1.09 1.53 0.04; Ir(s) -1.13 -1.28 0.08"}, "run_times": ["a search for a fragment's poses with the learned potential PET-MAD (148 atoms): 1,253 s on 16 vCPUs (AMD EPYC).", "relaxations with a learned potential, and not DFT (148 atoms): 37 s on one shared H100.", "rev-vdW-DF2 relaxation of a slab, 5 runs (125 to 148 atoms): 186 to 1,700 s each on 16 vCPUs (AMD EPYC, Intel Xeon).", "a run of the DFT code that needed more memory, 2 runs (125 to 148 atoms): 305 to 365 s each on 16 vCPUs (Intel Xeon).", "rev-vdW-DF2 single point on a slab, with a search for lower electronic states, 2 runs (125 to 148 atoms): 469 to 1,316 s each on 32 vCPUs (AMD EPYC, Intel Xeon).", "r²SCAN+rVV10 single point on a slab, with a search for lower electronic states, 2 runs (125 to 148 atoms): 478 to 524 s each on 16 vCPUs (AMD EPYC).", "optB88-vdW single point on a slab, with a search for lower electronic states, 2 runs (125 to 148 atoms): 178 to 203 s each on 16 vCPUs (AMD EPYC).", "RPBE single point on a slab, with a search for lower electronic states, 2 runs (125 to 148 atoms): 165 to 304 s each on 16 vCPUs (AMD EPYC, Intel Xeon).", "rev-vdW-DF2 single point on a slab, with a search for lower electronic states (125 atoms): 92 s on 16 vCPUs (AMD EPYC).", "rev-vdW-DF2 force constants of an adsorbate by finite differences in the DFT code, 4 runs (148 atoms): 1,392 to 2,296 s each on 16 vCPUs (AMD EPYC)."]}